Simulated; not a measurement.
{"formula": "Sr2IrPd3Sn4", "space_group": "P-4m2", "property": "Mössbauer parameters", "of": {"nucleus": "193Ir"}, "method": {"name": "r²SCAN", "program": "dft", "known_error": "These runs use's own PAW data, which differ from the ground state's."}, "notes": ["Spin–orbit coupling is left out, which can move the gradients at and beside Ir and Sn. In our tests it moved some heavy elements' by next to nothing, and Bi's in Bi₂Se₃ by over half."], "values": {"sites": {"Ir": {"isomer_shift_mm_per_s": -0.26, "quadrupole_splitting_mm_per_s": -0.58, "Vzz_1e21_V_per_m2": -3.75, "asymmetry": 0, "Vzz_axis": "along c"}}}, "structure": {"cell": {"a": 4.541, "c": 11.115}, "sites": [["Sr", "2g", 0, 0.5, 0.2455], ["Ir", "1a", 0, 0, 0], ["Pd", "1b", 0.5, 0.5, 0], ["Pd", "2g", 0, 0.5, 0.6357], ["Sn", "1c", 0.5, 0.5, 0.5], ["Sn", "1d", 0, 0, 0.5], ["Sn", "2g", 0, 0.5, 0.8766]], "relaxed_in": "r²SCAN", "starting_structure": "a calculated one from the Alexandria database"}, "ground_state": {"method": "r²SCAN", "program": "dft", "energy_above_hull_meV_per_atom": 18, "magnetic_order": "none"}, "notes_on_the_results": {"notes": ["The parameters are for atoms at rest. Velocities are for the γ ray of 73 keV. The splitting has the sign of eQVzz, for the ground level's tabulated quadrupole moment Q of +751 mb (Stone, IAEA, INDC(NDS)-0833, 2021).", "At Ir, a coarser mesh of k-points changes the quadrupole splitting by 0.04 mm/s.", "By Löwdin's projections in the DFT code, Ir's d orbitals hold 8.21 electrons, and dxy + dx²−y² − (dxz + dyz)/2 − dz² is −0.20, with z along the axis of Vzz. These counts move charge from anions to cations, so they compare only between sites with like neighbours, and to about 0.03 electron. A positive imbalance makes Vzz more positive, but uneven p orbitals, which aren't counted, often outweigh it.", "The isomer shift is against Ir metal, from the density at the nucleus by a straight line that is fitted to the measured shifts of 7 sites. So few sites make the known error itself unsure, and five of them are complex ions, which we calculated in salts of our own choice."]}, "run_times": {"this_property": ["r²SCAN single point with electric field gradients (10 atoms, 1,620 k-points): 2.9 min on 4 vCPUs (Intel Xeon).", "r²SCAN single point with electric field gradients on a coarser k-mesh as a check (10 atoms, 784 k-points): 43 s on 4 vCPUs (Intel Xeon).", "r²SCAN single point (10 atoms, 384 k-points): 42 s on 4 vCPUs (AMD EPYC).", "Together these used 17 vCPU-minutes."]}}